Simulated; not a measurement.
{"formula": "KTlIn2Cl8", "space_group": "I-4", "property": "relaxed structure and formation energy", "method": {"name": "r²SCAN+rVV10", "program": "our DFT code"}, "notes": ["A learned potential took the relaxation's first steps, and DFT finished it. No distortion of lower symmetry was looked for, except any that an order of spins or orbitals brings, so the crystal may be unstable against one.", "The values with spin–orbit coupling rest on a further run, with no atom moved. All the others leave it out. In our tests on six compounds, our DFT code and VASP differed by 0.01 eV per atom on average in the coupling's effect on the formation energy.", "The hull is built from a list of measured and predicted phases of these elements, in the same method. Most of those were relaxed by a learned potential and then loosely by DFT, which in a few left the potential's cell as it was.", "Without spin–orbit coupling, which lowers free atoms of Tl, Pb, Bi and Po, the cohesive energy is too high.", "A label such as In1 counts that element's sites, in the structure's order.", "The formation energy is relative to bcc K, hcp Tl, fcc In and Cl₂ molecules.", "Our list of phases has no other structure of this formula, so none was compared.", "Without spin–orbit coupling, the gap in r²SCAN+rVV10 of a halide of Tl or Pb is typically about 10% too narrow."], "structure": {"cell": {"a": 6.866, "c": 15.023}, "sites": [["K", "2a", 0, 0, 0], ["Tl", "2c", 0, 0.5, 0.25], ["In", "2b", 0, 0, 0.5], ["In", "2d", 0, 0.5, 0.75], ["Cl", "8g", 0.1607, 0.2584, 0.8374], ["Cl", "8g", 0.1652, 0.7584, 0.4144]], "relaxed_in": "r²SCAN+rVV10", "before_relaxation": {"source": "a calculated one from the Alexandria database", "space_group": "I-4", "cell": {"a": 7.028, "c": 15.877}, "sites": [["K", "2a", 0, 0, 0], ["Tl", "2c", 0, 0.5, 0.25], ["In", "2b", 0, 0, 0.5], ["In", "2d", 0, 0.5, 0.75], ["Cl", "8g", 0.1527, 0.2571, 0.8327], ["Cl", "8g", 0.1553, 0.7569, 0.4184]]}}, "values": {"formation_energy_eV_per_atom": -1.558, "energy_above_hull_meV_per_atom": 29, "cohesive_energy_eV_per_atom": 3.15, "band_gap_eV": 3.93, "gap_is_direct": false, "least_direct_gap_eV": 4.01, "density_g_per_cm3": 3.55, "volume_Å3_per_atom": 29.51, "magnetic_order": "none", "formation_energy_with_spin_orbit_eV_per_atom": -1.542, "band_gap_with_spin_orbit_eV": 3.84, "least_direct_gap_with_spin_orbit_eV": 3.93, "dimensions_of_bonding": 3, "is_polar": false, "nearest_neighbours_Å": {"In–Cl": 2.39, "K–Cl": 3.18, "Tl–Cl": 3.21}, "neighbours": {"K": "8 Cl (4 at 3.18 and 4 at 3.21 Å) [KCl₈ triangular dodecahedron]", "Tl": "8 Cl (4 at 3.21 and 4 at 3.25 Å) [TlCl₈ triangular dodecahedron]", "In1": "4 Cl at 2.39 Å [InCl₄ tetrahedron, angles 107 to 115°]", "In2": "4 Cl at 2.39 Å [InCl₄ tetrahedron]", "Cl1": "1 In at 2.39 Å, 1 Tl at 3.21 Å and 1 K at 3.21 Å", "Cl2": "1 In at 2.39 Å, 1 K at 3.18 Å and 1 Tl at 3.25 Å"}, "lowest_mixture_of_other_formulas": [{"formula": "InCl3", "space_group": "C2/m", "share_of_atoms": 0.444, "formation_energy_eV_per_atom": -1.461, "structure_is_by_analogy": true}, {"formula": "K3InCl6", "space_group": "P2_1/c", "share_of_atoms": 0.278, "formation_energy_eV_per_atom": -2.017, "structure_is_from": "the Materials Project"}, {"formula": "Tl3InCl6", "space_group": "P4_2/m", "share_of_atoms": 0.278, "formation_energy_eV_per_atom": -1.358, "structure_is_by_analogy": true}], "energy_above_that_mixture_meV_per_atom": 29}, "notes_on_the_results": {"notes": ["Through its 8 Cl, Tl shares corners with 8 In. Through its 4 Cl, each In shares corners with 4 Tl. That count leaves out K.", "No moments survive from a start with parallel spins.", "The band gap is indirect, from a point near k = (0.5, 0.11, 0.08) to a point near k = (0.34, 0.26, 1). The least direct gap lies at a point near k = (0.33, 0.24, 1). Here k is in the reciprocal axes of the conventional cell."], "on_the_method": {"known_error": "On compounds with a large volume per atom in our tests, it missed measured formation enthalpies by 0.06 eV per atom and volumes by 1.7% on average. Its competing phases and elements may have used any of our builds. Put on one zero, their energies agreed within 0.13 meV per atom in nine of ten, but about one magnetic run in fifty ended in another state."}}, "run_times": {"relaxation_and_ground_state": ["The learned potential PET-MAD, first guess at the structure, which DFT may not use (12 atoms): 14 s on 4 vCPUs (AMD EPYC).", "Our DFT code, r²SCAN+rVV10 single point, 2 runs (12 atoms): 8 s (16 k-points) and 25 s (32 k-points, spin-polarised) on 4 vCPUs (Intel Xeon).", "Our DFT code, r²SCAN+rVV10 relaxation, 2 runs (12 atoms): 6 s (32 k-points, 6 steps) and 13 s (128 k-points, 2 steps) on 16 vCPUs.", "Our DFT code, r²SCAN+rVV10 single point with band energies, 2 runs (12 atoms, 32 k-points): 12 s (bands at 34 k-points) and 14 s (bands at 30 k-points) on 16 vCPUs (Intel Xeon).", "Our DFT code, r²SCAN+rVV10 single point with band energies (12 atoms, 32 k-points, bands at 27 k-points): 24 s on 4 vCPUs (Intel Xeon).", "Our DFT code, r²SCAN+rVV10+SOC single point with band energies (12 atoms, 16 k-points, bands at 10 k-points): 13 s on 16 vCPUs (Intel Xeon).", "Together these used 20 vCPU-minutes."]}}